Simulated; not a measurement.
{"formula": "KNaS", "space_group": "Pnma", "property": "point defect", "of": {"defect": "interstitial S"}, "method": {"name": "DD-RSH-CAM supercell at one k-point, with the atoms held where r²SCAN left them after a search in PBEsol, and corrected for its size", "program": "VASP 6.6.1, with our DFT code for the band gap and the permittivities, and pydefect 0.10.1 for the correction"}, "notes": ["Charges from +2 to −2 were calculated, in a supercell of 48 atoms whose images lie 11.4 Å apart. There, at one mean-value k-point, away from Γ, VASP relaxed 18 defect structures with PBEsol, and then, with r²SCAN, the best at each charge that the defect held. A relaxation stops, often at its first step in the second functional, once it is predicted to gain under 4 meV more in the first or 8 meV in the second, and that gain is counted. One that runs out of steps may have up to 50 meV left. The size correction (after Kumagai and Oba) uses a static permittivity of 7.4 to 8.1 by axis.", "Each charge's spin was chosen at a k-point that splits degenerate levels, and in PBEsol unless another came close there, so a higher one may be the true one. Only its likeliest places were calculated, so a lower one may have been missed. Only the nearest neighbours are listed, so longer bonds may be left out.", "The remaining notes are on the crystal's structure and ground state.", "The gap in r²SCAN is typically 20 to 30% too narrow, by our tests."], "caution": "Some of these results are doubtful; see the notes after them.", "values": {"host_band_gap_eV": 4.89, "stable_charges": [1, 0, -2], "further_charges_may_be_stable": true, "transition_levels": [{"charges": "+1/0", "above_valence_band_eV": 0.5, "below_conduction_band_eV": 4.39}, {"charges": "0/-2", "above_valence_band_eV": 4.26, "below_conduction_band_eV": 0.63}]}, "structure": {"cell": {"a": 7.783, "b": 4.632, "c": 8.297}, "sites": [["K", "4c", 0.0121, 0.25, 0.1845], ["Na", "4c", 0.146, 0.25, 0.5757], ["S", "4c", 0.282, 0.25, 0.8953]], "relaxed_in": "r²SCAN", "starting_structure": "a calculated one from the Materials Project"}, "ground_state": {"method": "r²SCAN", "program": "our DFT code", "energy_above_hull_meV_per_atom": 0, "magnetic_order": "none"}, "notes_on_the_results": {"notes": ["VASP then ran DD-RSH-CAM on five of the defect's structures and on the perfect cell, with the atoms held. Those are the states that were stable in r²SCAN or might become so, and the hybrid hasn't tested any other charge. The valence-band top is the perfect cell's highest level, moved by r²SCAN's step from its k-point to the true top, and the gap of 4.9 eV is DD-RSH-CAM's by our DFT code. DD-RSH-CAM's share of exact exchange falls from 100% at short range to 30% at long range, which is the inverse of the crystal's electronic permittivity, and is half way between at 0.4 Å.", "As the Fermi level rises through the gap, the defect's charge goes from +1 to 0, then −2. (+1/0) lies 0.50 eV above the valence-band top and 4.39 eV below the conduction-band bottom. (0/−2) lies 4.26 eV above the valence-band top and 0.63 eV below the conduction-band bottom. It takes more than one electron at once, but there the charge −1 lies 0.05 eV higher, so near that a negative U isn't shown.", "Counting from the valence-band top, the study from r²SCAN's energies, in HSE06's gap of 3.6 eV, has (0/−1) unsettled at 2.94 eV. That study's energy at a charge of −1 isn't plain r²SCAN's, whose self-interaction tends to spread a carrier. The trapped hole's energy is taken from its orbital, as calculated in the same structure without that carrier.", "At a charge of −2, it has 3 Na at 2.58 to 2.86 Å and 4 K at 2.74 to 3.18 Å, and one S atom has moved 1.7 Å away from it. At a charge of 0, it has 1 S at 2.07 Å, and one S atom has moved 1.0 Å away from it. At a charge of +1, with one unpaired electron and 93% of the atoms' spin on three S, it has 2 S at 2.34 to 2.37 Å, 1 Na at 2.60 Å and 1 K at 2.85 Å.", "With self-interaction taken out, the study in r²SCAN traps a hole 3.75 eV from the valence-band top, at a charge of −1. Methods can differ by half an eV or more on such a carrier, even on one structure.", "In the study in r²SCAN, the last hole at a charge of +1 is bound hardly more deeply, if at all, than one that traps itself in the perfect crystal, which gains 0.27 eV with its self-interaction avoided. So it may belong or pass to the host, and that charge may not be stable."], "on_the_method": {"known_error": "This sort of defect wasn't checked systematically, but donors' levels deeper than 0.1 eV were 0.4 eV from measured ones on average, and anion vacancies' 0.2 eV."}}, "run_times": {"this_property": ["Our DFT code, r²SCAN DFPT permittivity and Born charges with their ground state (12 atoms, 45 k-points, further k-points of its own for the field's response): 12 s on 16 vCPUs (AMD EPYC).", "Our DFT code, RPA@r²SCAN dielectric matrix at one q-point with its ground state (12 atoms, 2 k-points, 1,248 empty bands, 150 eV screening cutoff): 36 s on 16 vCPUs (Intel Xeon).", "Our DFT code, DD-RSH-CAM single point (12 atoms, 16 k-points): 50 s on 16 vCPUs (Intel Xeon).", "Our DFT code, r²SCAN single point (12 atoms, 45 k-points): 6 s on 4 vCPUs (Intel Xeon Platinum 8488C).", "Our DFT code, HSE06 single point (12 atoms, 16 k-points): 25 s on 16 vCPUs (Intel Xeon).", "Our DFT code, r²SCAN single point with band energies (12 atoms, 72 k-points, bands at 4 k-points): 12 s on 4 vCPUs (Intel Xeon).", "Our DFT code, r²SCAN DFPT Γ-point phonons, permittivity and Born charges with their ground state (12 atoms, 45 k-points, further k-points of its own for the field's response): 42 s on 4 vCPUs (AMD EPYC 9R45).", "pydefect, finite-size charge corrections, 28 runs: 2 to 3 s each on 4 vCPUs, summing to 63 s.", "Its runs, timed or not, include those on the perfect crystal, and the semilocal search for the defect's structures."]}}